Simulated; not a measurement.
{"material": "amorphous Hf₀.₈Si₀.₂O₂ on Ge", "family": "amorphous insulators on silicon, germanium and other cubic channels", "design": {"channel": "Ge", "host": "Hf", "guest": "Si", "share": 0.2, "nitrogen": 0}, "what": "one periodic stack of amorphous Hf₀.₈Si₀.₂O₂ and Ge(001), with two interfaces", "formula": "Hf32Ge88O96Si8", "method": "A stack is periodic, with two abrupt interfaces on Ge(001), and has no native oxide, interlayer, hydrogen or fixed charge. The insulator has just enough extra anions to take the electrons of the faces' cut bonds. The insulator was melted and quenched between the faces by the learned potential PET-MAD, with every mass set to 25 u, under restraints that keep the channel whole, its back bonds free of anions, the anions apart and the film unpolarised. Then r²SCAN relaxed it for up to about eight steps at one k-point, with the channel's inner planes held, and lined up the two sides by the potentials at their atoms. The insulator's edges are medians over 6 cells of the glass alone, which PET-MAD quenched and r²SCAN relaxed. They are from PBE0 with 1/ε∞ of exact exchange, in one snapshot of PET-MAD's zero-point and 300 K vibrations. The channel's edges are HSE06's at r²SCAN's lattice, with the valence edge raised as spin–orbit coupling raises r²SCAN's. The code is our DFT code, but for the channel's lattice and spin–orbit shift and the glass's ε∞, which are VASP's.", "check_against_measurements": {"summary": "This method failed its check, against internal photoemission from one group on 12 channels and photoemission from seven groups on silicon. Between channels, a change in the insulator's conduction edge over the channel's valence edge was 0.68 eV off (root mean square), where 0.5 was allowed and predicting no change gives 0.70. A change of insulator was 0.69 eV off for electrons, against 0.64, and 0.87 for holes, against 0.92. Without silica, both were about twice as far off as predicting no change. Against internal photoemission, the conduction edges of insulators other than silica lay 0.5 eV too low on silicon, on average, and 0.5 eV too high on germanium. Barriers for holes were 0.7 eV too high on average, and Al₂O₃'s and HfO₂'s on silicon 0.9 to 2.3 eV too high. Nine of the alloy channels weren't compared, SiGe among them. The channel's gap, which the barrier for electrons subtracts, is unchecked, as are the density, the permittivity and the bonds.", "properties": {}}, "caveats": ["The potential feels no long-range field, and it sets where the ions near the interface end up, and so the interface's dipole. Melting eight pairs again in r²SCAN moved their mean barriers by up to 0.7 eV, and the standard errors leave that out.", "A stack has a gap if r²SCAN gives it over 0.3 eV at its one k-point. The others are averaged in, and the mean is unsound if they are the majority.", "By our own rule, a cell is partly crystallised if its cations' strongest Bragg peak is over half a perfect crystal's. Glassy ones have 0.15 to 0.4 of it, and some lie between.", "The hybrid's gaps of these glasses can miss those of real films by about 2 eV either way. Silica's is 9.9 eV against a measured 8.9 (Afanas'ev and Stesmans, 2000)."], "against_photoemission": "This very pair wasn't compared. In the check's HfO₂ on Ge, the insulator's conduction edge over the channel's valence edge is 0.52 eV above one group's measured value, and the barrier for holes is within 0.1 eV of what follows from that group's gap of the insulator. This design may miss by another amount.", "this_stack": {"electron_barrier_ev": 2.224, "hole_barrier_ev": 3.756, "r2scan_gap_at_one_k_point_ev": 0.35}, "mean_of_all_stacks": {"electron_barrier_ev": 2.839, "hole_barrier_ev": 3.141, "percent_with_a_gap": 90.0}, "partly_crystallised": false, "strongest_bragg_peak_of_the_cations": 0.206, "mean_atom_of_the_channel_faces": {"bonds_to_insulator_anions": 2.062, "bonds_to_insulator_cations": 0.0, "bonds_along_the_face": 0.0, "share_with_under_four_bonds": 0.062}, "largest_force_left_ev_angstrom": 0.039, "quench_ps": 13.8, "structure_from_learned_potential": {"lattice_angstrom": [[11.361, 0.0, 0.0], [0.0, 11.361, 0.0], [0.0, 0.0, 31.463]], "sites_fractional": [["Ge", 0.0221, 0.0212, 0.4457], ["Ge", 0.2127, 0.246, 0.4509], ["Ge", 0.9617, 0.483, 0.4516], ["Ge", 0.2832, 0.751, 0.4517], ["Ge", 0.4771, 0.9766, 0.4522], ["Ge", 0.7596, 0.2535, 0.4619], ["Ge", 0.5208, 0.5195, 0.4408], ["Ge", 0.7193, 0.733, 0.4568], ["Ge", 0.1114, 0.3827, 0.404], ["Ge", 0.3695, 0.131, 0.4106], ["Ge", 0.1347, 0.8681, 0.4085], ["Ge", 0.3836, 0.6318, 0.3986], ["Ge", 0.6383, 0.3656, 0.4073], ["Ge", 0.8709, 0.1331, 0.4067], ["Ge", 0.623, 0.8755, 0.4071], ["Ge", 0.8619, 0.6306, 0.4079], ["Ge", 0.9966, 0.2501, 0.3599], ["Ge", 0.2519, 0.0004, 0.3628], ["Ge", 0.0002, 0.7495, 0.364], ["Ge", 0.2489, 0.5013, 0.3611], ["Ge", 0.5, 0.2502, 0.3638], ["Ge", 0.7515, 0.0008, 0.363], ["Ge", 0.5067, 0.7577, 0.3581], ["Ge", 0.7495, 0.4993, 0.3611], ["Ge", 0.125, 0.125, 0.3159], ["Ge", 0.375, 0.375, 0.3159], ["Ge", 0.125, 0.625, 0.3159], ["Ge", 0.375, 0.875, 0.3159], ["Ge", 0.625, 0.125, 0.3159], ["Ge", 0.875, 0.375, 0.3159], ["Ge", 0.625, 0.625, 0.3159], ["Ge", 0.875, 0.875, 0.3159], ["Ge", 0.0, 0.0, 0.2708], ["Ge", 0.25, 0.25, 0.2708], ["Ge", 0.0, 0.5, 0.2708], ["Ge", 0.25, 0.75, 0.2708], ["Ge", 0.5, 0.0, 0.2708], ["Ge", 0.75, 0.25, 0.2708], ["Ge", 0.5, 0.5, 0.2708], ["Ge", 0.75, 0.75, 0.2708], ["Ge", 0.125, 0.375, 0.2257], ["Ge", 0.375, 0.125, 0.2257], ["Ge", 0.125, 0.875, 0.2257], ["Ge", 0.375, 0.625, 0.2257], ["Ge", 0.625, 0.375, 0.2257], ["Ge", 0.875, 0.125, 0.2257], ["Ge", 0.625, 0.875, 0.2257], ["Ge", 0.875, 0.625, 0.2257], ["Ge", 0.0, 0.25, 0.1805], ["Ge", 0.25, 0.0, 0.1805], ["Ge", 0.0, 0.75, 0.1805], ["Ge", 0.25, 0.5, 0.1805], ["Ge", 0.5, 0.25, 0.1805], ["Ge", 0.75, 0.0, 0.1805], ["Ge", 0.5, 0.75, 0.1805], ["Ge", 0.75, 0.5, 0.1805], ["Ge", 0.125, 0.125, 0.1354], ["Ge", 0.375, 0.375, 0.1354], ["Ge", 0.125, 0.625, 0.1354], ["Ge", 0.375, 0.875, 0.1354], ["Ge", 0.625, 0.125, 0.1354], ["Ge", 0.875, 0.375, 0.1354], ["Ge", 0.625, 0.625, 0.1354], ["Ge", 0.875, 0.875, 0.1354], ["Ge", 0.0002, 0.9988, 0.0878], ["Ge", 0.2493, 0.2518, 0.0895], ["Ge", 0.9805, 0.5196, 0.0899], ["Ge", 0.2603, 0.7457, 0.0881], ["Ge", 0.4931, 0.0062, 0.0885], ["Ge", 0.7595, 0.2383, 0.0911], ["Ge", 0.5006, 0.5018, 0.0872], ["Ge", 0.7491, 0.7497, 0.0871], ["Ge", 0.1126, 0.3842, 0.0548], ["Ge", 0.3734, 0.1354, 0.0395], ["Ge", 0.1364, 0.877, 0.0438], ["Ge", 0.386, 0.6308, 0.037], ["Ge", 0.6383, 0.3695, 0.0492], ["Ge", 0.8645, 0.1057, 0.0407], ["Ge", 0.6148, 0.8729, 0.0462], ["Ge", 0.8473, 0.653, 0.0244], ["Ge", 0.9878, 0.2634, 0.0096], ["Ge", 0.2582, 0.0001, 0.9898], ["Ge", 0.0436, 0.7244, 0.9993], ["Ge", 0.229, 0.5027, 0.0063], ["Ge", 0.5398, 0.2331, 0.0002], ["Ge", 0.7052, 0.9864, 0.9872], ["Ge", 0.487, 0.7985, 0.9845], ["Ge", 0.7762, 0.4596, 0.9991], ["Hf", 0.6026, 0.2014, 0.649], ["Si", 0.4355, 0.1095, 0.7756], ["Hf", 0.0063, 0.0144, 0.7252], ["O", 0.3001, 0.6579, 0.6948], ["Hf", 0.2033, 0.2758, 0.7351], ["O", 0.6478, 0.6509, 0.7348], ["O", 0.4488, 0.12, 0.6653], ["O", 0.8382, 0.4485, 0.7464], ["O", 0.211, 0.2948, 0.5877], ["O", 0.6381, 0.1259, 0.98], ["O", 0.2313, 0.6544, 0.8339], ["O", 0.9812, 0.3782, 0.6347], ["O", 0.9673, 0.9433, 0.4885], ["Hf", 0.6328, 0.8745, 0.6327], ["Hf", 0.4708, 0.7165, 0.7177], ["Hf", 0.0542, 0.691, 0.8126], ["Hf", 0.8479, 0.7462, 0.9223], ["O", 0.7652, 0.4987, 0.6662], ["O", 0.1225, 0.5364, 0.5669], ["O", 0.3703, 0.52, 0.8959], ["Si", 0.3441, 0.52, 0.6867], ["O", 0.9932, 0.5227, 0.8359], ["Hf", 0.8061, 0.7439, 0.735], ["O", 0.6984, 0.0516, 0.6636], ["Hf", 0.1085, 0.886, 0.9046], ["O", 0.7819, 0.0252, 0.8612], ["O", 0.3387, 0.1415, 0.7388], ["O", 0.6266, 0.4463, 0.584], ["Hf", 0.0957, 0.708, 0.7026], ["O", 0.2145, 0.3392, 0.4953], ["O", 0.8064, 0.9708, 0.9419], ["O", 0.1084, 0.7908, 0.6482], ["O", 0.7228, 0.1934, 0.6013], ["O", 0.2694, 0.0314, 0.6255], ["Hf", 0.0983, 0.2128, 0.908], ["Hf", 0.108, 0.9561, 0.6323], ["Si", 0.5104, 0.3542, 0.8166], ["O", 0.5735, 0.9978, 0.5908], ["O", 0.6335, 0.3116, 0.6943], ["O", 0.2868, 0.4027, 0.9675], ["O", 0.5997, 0.4017, 0.7808], ["O", 0.379, 0.8646, 0.4712], ["Hf", 0.5621, 0.8632, 0.8913], ["O", 0.3688, 0.0138, 0.8068], ["O", 0.3836, 0.8721, 0.7414], ["O", 0.5259, 0.3012, 0.9478], ["O", 0.1282, 0.6026, 0.9804], ["O", 0.7716, 0.725, 0.9759], ["Hf", 0.6322, 0.104, 0.5454], ["O", 0.8896, 0.7295, 0.7935], ["O", 0.8912, 0.3631, 0.9817], ["O", 0.4752, 0.2828, 0.6103], ["O", 0.0015, 0.7433, 0.5482], ["Hf", 0.9868, 0.4032, 0.7842], ["Si", 0.517, 0.3659, 0.5687], ["O", 0.9829, 0.8126, 0.8637], ["O", 0.0371, 0.3495, 0.7246], ["O", 0.9216, 0.6451, 0.7019], ["O", 0.4731, 0.8545, 0.6697], ["O", 0.9979, 0.8098, 0.9507], ["O", 0.9828, 0.0679, 0.9017], ["O", 0.7877, 0.1997, 0.9153], ["O", 0.55, 0.0618, 0.7507], ["O", 0.7706, 0.7896, 0.5048], ["Si", 0.0421, 0.1302, 0.8086], ["O", 0.408, 0.4502, 0.5569], ["O", 0.8506, 0.0913, 0.7336], ["O", 0.731, 0.8009, 0.8747], ["O", 0.2062, 0.7536, 0.9192], ["O", 0.4411, 0.7861, 0.8489], ["Si", 0.8378, 0.0712, 0.9057], ["Si", 0.0001, 0.6018, 0.5479], ["O", 0.557, 0.2653, 0.5356], ["O", 0.871, 0.367, 0.4685], ["O", 0.7987, 0.0452, 0.5456], ["Hf", 0.3385, 0.6843, 0.8895], ["O", 0.5532, 0.3493, 0.8664], ["O", 0.1546, 0.7918, 0.7715], ["O", 0.9996, 0.9885, 0.5829], ["O", 0.556, 0.0308, 0.4953], ["O", 0.7026, 0.4704, 0.9496], ["O", 0.2124, 0.0236, 0.9279], ["Hf", 0.3156, 0.8242, 0.7987], ["O", 0.2127, 0.2547, 0.6731], ["O", 0.2993, 0.4393, 0.7278], ["O", 0.9602, 0.2469, 0.8113], ["O", 0.4074, 0.4618, 0.4717], ["O", 0.3874, 0.6655, 0.7722], ["O", 0.4651, 0.2191, 0.8063], ["O", 0.975, 0.0481, 0.6612], ["Hf", 0.1411, 0.4319, 0.6189], ["O", 0.2841, 0.2302, 0.8955], ["O", 0.7431, 0.8906, 0.7752], ["Hf", 0.3138, 0.0575, 0.8688], ["O", 0.0909, 0.5746, 0.7648], ["O", 0.4775, 0.7373, 0.9283], ["Hf", 0.8448, 0.8925, 0.827], ["O", 0.6131, 0.6217, 0.4697], ["Hf", 0.2853, 0.4866, 0.5157], ["O", 0.0969, 0.548, 0.6714], ["Hf", 0.6633, 0.4618, 0.7256], ["O", 0.2251, 0.9037, 0.8538], ["Hf", 0.8446, 0.0586, 0.6119], ["Hf", 0.3818, 0.3635, 0.9188], ["O", 0.4869, 0.541, 0.6949], ["Hf", 0.8931, 0.8807, 0.5388], ["O", 0.0287, 0.3683, 0.8964], ["Hf", 0.3544, 0.9882, 0.6909], ["O", 0.7977, 0.8933, 0.6062], ["O", 0.8112, 0.4155, 0.8699], ["O", 0.2536, 0.6509, 0.4926], ["O", 0.5964, 0.8997, 0.953], ["O", 0.7119, 0.8508, 0.6949], ["Hf", 0.6928, 0.343, 0.908], ["O", 0.9163, 0.591, 0.9097], ["O", 0.4721, 0.0118, 0.8858], ["O", 0.1233, 0.1259, 0.467], ["O", 0.9648, 0.8481, 0.7219], ["O", 0.1696, 0.3698, 0.7911], ["O", 0.0825, 0.2078, 0.969], ["Si", 0.9374, 0.4728, 0.8818], ["Hf", 0.3118, 0.2068, 0.6257], ["Hf", 0.7336, 0.5604, 0.6081], ["O", 0.6461, 0.7074, 0.6153], ["O", 0.0046, 0.5523, 0.4989], ["O", 0.9743, 0.0032, 0.8018], ["Hf", 0.2722, 0.5223, 0.7875], ["O", 0.3628, 0.891, 0.9764], ["O", 0.3937, 0.434, 0.816], ["O", 0.1072, 0.1356, 0.7613], ["O", 0.1763, 0.9757, 0.6973], ["O", 0.8815, 0.5642, 0.5744], ["Hf", 0.7045, 0.0086, 0.7277], ["O", 0.1417, 0.1325, 0.8457], ["O", 0.3082, 0.4616, 0.6429], ["Hf", 0.9405, 0.4655, 0.6867]]}, "structure_after_r2scan": {"lattice_angstrom": [[11.361, 0.0, 0.0], [0.0, 11.361, 0.0], [0.0, 0.0, 31.463]], "sites_fractional": [["Ge", 0.0226, 0.0228, 0.448], ["Ge", 0.2117, 0.2456, 0.4521], ["Ge", 0.9602, 0.4827, 0.4542], ["Ge", 0.2826, 0.7528, 0.4534], ["Ge", 0.4761, 0.9759, 0.4539], ["Ge", 0.7596, 0.2561, 0.4675], ["Ge", 0.5241, 0.5227, 0.4433], ["Ge", 0.7225, 0.7343, 0.4572], ["Ge", 0.1105, 0.3832, 0.4057], ["Ge", 0.3702, 0.1307, 0.4117], ["Ge", 0.1333, 0.8695, 0.4086], ["Ge", 0.3823, 0.6309, 0.3997], ["Ge", 0.6385, 0.3642, 0.4085], ["Ge", 0.867, 0.1353, 0.4086], ["Ge", 0.6235, 0.8771, 0.4082], ["Ge", 0.8644, 0.6293, 0.4085], ["Ge", 0.9953, 0.2493, 0.3614], ["Ge", 0.2526, 0.001, 0.3635], ["Ge", 0.0001, 0.7495, 0.3638], ["Ge", 0.2479, 0.5002, 0.3617], ["Ge", 0.5002, 0.2506, 0.364], ["Ge", 0.7524, 0.0017, 0.3632], ["Ge", 0.5066, 0.7574, 0.3594], ["Ge", 0.7485, 0.4986, 0.3622], ["Ge", 0.125, 0.125, 0.3159], ["Ge", 0.375, 0.375, 0.3159], ["Ge", 0.125, 0.625, 0.3159], ["Ge", 0.375, 0.875, 0.3159], ["Ge", 0.625, 0.125, 0.3159], ["Ge", 0.875, 0.375, 0.3159], ["Ge", 0.625, 0.625, 0.3159], ["Ge", 0.875, 0.875, 0.3159], ["Ge", 0.0, 0.0, 0.2708], ["Ge", 0.25, 0.25, 0.2708], ["Ge", 0.0, 0.5, 0.2708], ["Ge", 0.25, 0.75, 0.2708], ["Ge", 0.5, 0.0, 0.2708], ["Ge", 0.75, 0.25, 0.2708], ["Ge", 0.5, 0.5, 0.2708], ["Ge", 0.75, 0.75, 0.2708], ["Ge", 0.125, 0.375, 0.2257], ["Ge", 0.375, 0.125, 0.2257], ["Ge", 0.125, 0.875, 0.2257], ["Ge", 0.375, 0.625, 0.2257], ["Ge", 0.625, 0.375, 0.2257], ["Ge", 0.875, 0.125, 0.2257], ["Ge", 0.625, 0.875, 0.2257], ["Ge", 0.875, 0.625, 0.2257], ["Ge", 0.0, 0.25, 0.1805], ["Ge", 0.25, 0.0, 0.1805], ["Ge", 0.0, 0.75, 0.1805], ["Ge", 0.25, 0.5, 0.1805], ["Ge", 0.5, 0.25, 0.1805], ["Ge", 0.75, 0.0, 0.1805], ["Ge", 0.5, 0.75, 0.1805], ["Ge", 0.75, 0.5, 0.1805], ["Ge", 0.125, 0.125, 0.1354], ["Ge", 0.375, 0.375, 0.1354], ["Ge", 0.125, 0.625, 0.1354], ["Ge", 0.375, 0.875, 0.1354], ["Ge", 0.625, 0.125, 0.1354], ["Ge", 0.875, 0.375, 0.1354], ["Ge", 0.625, 0.625, 0.1354], ["Ge", 0.875, 0.875, 0.1354], ["Ge", 0.9983, 0.9993, 0.0886], ["Ge", 0.2478, 0.2526, 0.091], ["Ge", 0.9796, 0.52, 0.0911], ["Ge", 0.2604, 0.747, 0.0882], ["Ge", 0.491, 0.0074, 0.0892], ["Ge", 0.7585, 0.2379, 0.0917], ["Ge", 0.4989, 0.5028, 0.0882], ["Ge", 0.7489, 0.7493, 0.0888], ["Ge", 0.1099, 0.382, 0.0567], ["Ge", 0.3666, 0.1363, 0.0399], ["Ge", 0.1315, 0.875, 0.0447], ["Ge", 0.3838, 0.6285, 0.037], ["Ge", 0.6338, 0.3684, 0.0506], ["Ge", 0.8618, 0.1044, 0.0409], ["Ge", 0.6138, 0.8715, 0.0486], ["Ge", 0.8441, 0.6495, 0.0269], ["Ge", 0.9853, 0.2624, 0.0125], ["Ge", 0.2566, 0.9933, 0.9935], ["Ge", 0.0374, 0.7198, 0.0027], ["Ge", 0.2257, 0.5005, 0.0097], ["Ge", 0.5344, 0.2314, 0.0032], ["Ge", 0.702, 0.9854, 0.9913], ["Ge", 0.4887, 0.7951, 0.9884], ["Ge", 0.7726, 0.4588, 0.0018], ["Hf", 0.5946, 0.197, 0.6518], ["Si", 0.4272, 0.1081, 0.7798], ["Hf", 0.0009, 0.0074, 0.7282], ["O", 0.2879, 0.6523, 0.6986], ["Hf", 0.1955, 0.2729, 0.7392], ["O", 0.6373, 0.6466, 0.7382], ["O", 0.4424, 0.114, 0.6692], ["O", 0.8265, 0.4414, 0.7497], ["O", 0.1951, 0.2851, 0.5927], ["O", 0.6262, 0.1199, 0.9835], ["O", 0.2207, 0.6509, 0.8386], ["O", 0.9721, 0.37, 0.6384], ["O", 0.9725, 0.9466, 0.4922], ["Hf", 0.6269, 0.8721, 0.6362], ["Hf", 0.4618, 0.7132, 0.7206], ["Hf", 0.045, 0.6921, 0.8161], ["Hf", 0.841, 0.7469, 0.9254], ["O", 0.7552, 0.4952, 0.6687], ["O", 0.1116, 0.5342, 0.5697], ["O", 0.3649, 0.5209, 0.9021], ["Si", 0.3333, 0.515, 0.6901], ["O", 0.9836, 0.5218, 0.8388], ["Hf", 0.7955, 0.7412, 0.7387], ["O", 0.691, 0.0491, 0.6675], ["Hf", 0.104, 0.8833, 0.9092], ["O", 0.7765, 0.0244, 0.8652], ["O", 0.3306, 0.1354, 0.7429], ["O", 0.6133, 0.4459, 0.587], ["Hf", 0.0828, 0.7019, 0.7047], ["O", 0.2192, 0.3405, 0.4963], ["O", 0.8042, 0.9697, 0.9459], ["O", 0.094, 0.7856, 0.6508], ["O", 0.7161, 0.1921, 0.6048], ["O", 0.2608, 0.0276, 0.6297], ["Hf", 0.0896, 0.2159, 0.9104], ["Hf", 0.0999, 0.9505, 0.6349], ["Si", 0.4969, 0.3541, 0.8199], ["O", 0.5684, 0.9989, 0.5948], ["O", 0.6267, 0.3059, 0.6975], ["O", 0.2834, 0.3985, 0.9713], ["O", 0.5858, 0.3976, 0.7833], ["O", 0.3782, 0.8648, 0.4734], ["Hf", 0.5542, 0.8613, 0.8948], ["O", 0.3634, 0.011, 0.8113], ["O", 0.3805, 0.871, 0.7454], ["O", 0.5196, 0.2996, 0.9509], ["O", 0.1216, 0.5986, 0.9844], ["O", 0.7676, 0.7229, 0.9792], ["Hf", 0.6254, 0.1025, 0.548], ["O", 0.8793, 0.7269, 0.7975], ["O", 0.8885, 0.3635, 0.986], ["O", 0.4652, 0.2831, 0.6159], ["O", 0.9945, 0.7433, 0.5535], ["Hf", 0.9771, 0.3997, 0.7878], ["Si", 0.503, 0.3639, 0.5733], ["O", 0.9761, 0.8114, 0.8678], ["O", 0.0295, 0.3477, 0.7287], ["O", 0.9101, 0.6386, 0.7067], ["O", 0.4642, 0.8492, 0.673], ["O", 0.9925, 0.8053, 0.9542], ["O", 0.9766, 0.0703, 0.9059], ["O", 0.7799, 0.1985, 0.9203], ["O", 0.5478, 0.0662, 0.7578], ["O", 0.772, 0.791, 0.5056], ["Si", 0.0346, 0.1259, 0.8121], ["O", 0.3903, 0.4457, 0.5635], ["O", 0.8453, 0.0851, 0.7375], ["O", 0.7233, 0.8011, 0.8781], ["O", 0.2045, 0.7551, 0.9254], ["O", 0.4333, 0.7839, 0.8524], ["Si", 0.8322, 0.0708, 0.9096], ["Si", 0.9912, 0.6019, 0.5507], ["O", 0.5414, 0.2606, 0.541], ["O", 0.87, 0.3694, 0.4735], ["O", 0.7913, 0.04, 0.5496], ["Hf", 0.3308, 0.6834, 0.893], ["O", 0.5435, 0.3486, 0.8693], ["O", 0.146, 0.7969, 0.7781], ["O", 0.9924, 0.9876, 0.5864], ["O", 0.5518, 0.0274, 0.4984], ["O", 0.6979, 0.4647, 0.9521], ["O", 0.2088, 0.0172, 0.9346], ["Hf", 0.3094, 0.8243, 0.8023], ["O", 0.2073, 0.243, 0.6785], ["O", 0.2912, 0.4354, 0.7319], ["O", 0.9538, 0.2438, 0.8155], ["O", 0.4215, 0.4697, 0.4797], ["O", 0.3775, 0.6647, 0.7756], ["O", 0.4456, 0.2199, 0.8112], ["O", 0.9683, 0.041, 0.6649], ["Hf", 0.1287, 0.4281, 0.6205], ["O", 0.275, 0.2274, 0.9002], ["O", 0.7341, 0.8889, 0.7789], ["Hf", 0.3073, 0.0571, 0.8728], ["O", 0.0841, 0.5769, 0.7679], ["O", 0.47, 0.7367, 0.9317], ["Hf", 0.8356, 0.8898, 0.8306], ["O", 0.6167, 0.6243, 0.4711], ["Hf", 0.2862, 0.4887, 0.5165], ["O", 0.083, 0.5434, 0.6735], ["Hf", 0.6535, 0.4568, 0.7283], ["O", 0.2205, 0.9019, 0.8591], ["Hf", 0.8376, 0.0564, 0.615], ["Hf", 0.3757, 0.3614, 0.9219], ["O", 0.4757, 0.5369, 0.698], ["Hf", 0.891, 0.8822, 0.5403], ["O", 0.0205, 0.3718, 0.9003], ["Hf", 0.3462, 0.9832, 0.6936], ["O", 0.7909, 0.8909, 0.6114], ["O", 0.8031, 0.4127, 0.8725], ["O", 0.2508, 0.6528, 0.4943], ["O", 0.5954, 0.8945, 0.956], ["O", 0.7008, 0.8487, 0.6992], ["Hf", 0.6843, 0.34, 0.9102], ["O", 0.9063, 0.5897, 0.9131], ["O", 0.4635, 0.0095, 0.8909], ["O", 0.1205, 0.129, 0.4698], ["O", 0.956, 0.8413, 0.7263], ["O", 0.1595, 0.3694, 0.7953], ["O", 0.0794, 0.2097, 0.9713], ["Si", 0.9277, 0.4731, 0.8845], ["Hf", 0.3028, 0.2032, 0.6294], ["Hf", 0.7244, 0.5567, 0.6105], ["O", 0.64, 0.7038, 0.62], ["O", 0.9954, 0.5596, 0.5011], ["O", 0.9662, 0.9996, 0.8062], ["Hf", 0.2616, 0.5228, 0.7907], ["O", 0.3668, 0.891, 0.983], ["O", 0.3824, 0.4371, 0.8211], ["O", 0.0988, 0.1318, 0.7648], ["O", 0.168, 0.965, 0.7009], ["O", 0.8734, 0.5614, 0.5775], ["Hf", 0.697, 0.0082, 0.7316], ["O", 0.1347, 0.1285, 0.8491], ["O", 0.2933, 0.453, 0.6474], ["Hf", 0.9296, 0.4589, 0.6896]]}, "definitions": "The barrier for holes is the channel's valence edge less the insulator's, and that for electrons is the insulator's conduction edge less the channel's. By our own rule, the glass's valence edge passes over one filled level for every 20 anions, which in oxides usually puts it 0.2 to 0.7 eV under the highest, and with nitrogen can put it further. Its conduction edge passes over up to as many empty levels that are spread over fewer than ten atoms.", "run_times": ["r²SCAN and HSE06 on the channel's crystal in our DFT code (8 atoms): 44 s on 16 vCPUs (Intel Xeon).", "melt, quench and vibrations of the glass with PET-MAD, 6 runs (105 atoms): 2,193 to 2,435 s each on 4 vCPUs (AMD EPYC).", "r²SCAN relaxation of the glass in our DFT code, 6 runs (105 atoms): 224 to 977 s each on 16 vCPUs (AMD EPYC, Intel Xeon).", "levels of the glass in our DFT code, once with HSE06 and twice with dielectric-dependent PBE0, 6 runs (105 atoms): 405 to 776 s each on 16 vCPUs (AMD EPYC, Intel Xeon).", "melt and quench of the insulator on the channel with PET-MAD, 10 runs (224 atoms): 587 to 1,553 s each on 16 vCPUs (AMD EPYC, Intel Xeon).", "r²SCAN relaxation of the stack in our DFT code, 10 runs (224 atoms): 301 to 826 s each on 16 vCPUs (AMD EPYC, Intel Xeon)."]}